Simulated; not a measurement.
{"formula": "V6MoSi", "space_group": "Pm-3", "property": "relaxed structure and formation energy", "method": {"name": "r²SCAN", "program": "dft", "known_error": "On alloys and other crystals with few anions or none in our tests, it missed measured formation enthalpies by 0.05 eV per atom and volumes by 1.5% on average. Its competing phases and elements may have used any of our builds. Put on one zero, their energies agreed within 0.13 meV per atom in nine of ten, but about one magnetic run in fifty ended in another state."}, "notes": ["A learned potential took the relaxation's first steps, and DFT finished it. No distortion of lower symmetry was looked for, except any that an order of spins or orbitals brings, so the crystal may be unstable against one.", "The hull is built from a list of measured and predicted phases of these elements, in the same method. Most of those were relaxed by a learned potential and then loosely by DFT, which in a few left the potential's cell as it was.", "In our tests the cohesive energies of 22 transition metals missed by 0.4 eV per atom on average, and a compound carries its elements' errors in proportion.", "The states at the Fermi level are averaged over about 0.1 eV.", "The formation energy is relative to bcc V, bcc Mo and diamond Si.", "Our list of phases has no other structure of this formula, so none was compared."], "values": {"formation_energy_eV_per_atom": -0.236, "energy_above_hull_meV_per_atom": 66, "cohesive_energy_eV_per_atom": 5.03, "band_gap_eV": 0.0, "states_at_fermi_level_per_eV_per_atom": 0.63, "unenhanced_sommerfeld_coefficient_mJ_per_K2_per_mol_of_atoms": 1.49, "density_g_per_cm3": 6.66, "volume_Å3_per_atom": 13.39, "magnetic_order": "none", "dimensions_of_bonding": 3, "is_polar": false, "nearest_neighbours_Å": {"V–V": 2.36, "V–Si": 2.65, "V–Mo": 2.66}, "neighbours": {"V": "10 V (1 at 2.36, 1 at 2.39 and 8 at 2.91 Å), 2 Si at 2.65 Å and 2 Mo at 2.66 Å", "Mo": "12 V at 2.66 Å [icosahedron]", "Si": "12 V at 2.65 Å [icosahedron]"}, "lowest_mixture_of_other_formulas": [{"formula": "V13Si3", "space_group": "Fm-3", "share_of_atoms": 0.667, "formation_energy_eV_per_atom": -0.395, "structure_is_from": "our own calculations"}, {"formula": "V3Mo2", "space_group": "R-3m", "share_of_atoms": 0.308, "formation_energy_eV_per_atom": -0.121, "structure_is_by_analogy": true}, {"formula": "V14Mo", "space_group": "P-1", "share_of_atoms": 0.025, "formation_energy_eV_per_atom": -0.04, "structure_is_from": "our own calculations"}], "energy_above_that_mixture_meV_per_atom": 66}, "structure": {"cell": {"a": 4.749}, "sites": [["V", "6f", 0.2518, 0, 0.5], ["Mo", "1a", 0, 0, 0], ["Si", "1b", 0.5, 0.5, 0.5]], "relaxed_in": "r²SCAN", "before_relaxation": {"source": "a calculated one from the Alexandria database", "space_group": "Pm-3", "cell": {"a": 4.778}, "sites": [["V", "6f", 0.2525, 0, 0.5], ["Mo", "1a", 0, 0, 0], ["Si", "1b", 0.5, 0.5, 0.5]]}}, "notes_on_the_results": {"notes": ["No lower state came from starting with parallel or opposed spins."]}, "run_times": {"relaxation_and_ground_state": ["The learned potential PET-OMat, first guess at the structure, which DFT may not use (8 atoms): 12 s on 4 vCPUs (AMD EPYC).", "r²SCAN single point, 7 runs (8 atoms): from 6 s (432 k-points, light settings) to 35 s (432 k-points, spin-polarised, light settings) on 4 vCPUs, summing to 1.7 min.", "r²SCAN single point, 3 runs (16 atoms, spin-polarised, light settings): from 10 s (6×6×6 k-mesh) to 20 s (216 k-points) on 16 vCPUs (Intel Xeon), summing to 45 s.", "r²SCAN relaxation (8 atoms, 432 k-points, 6 steps): 13 s on 4 vCPUs (Intel Xeon).", "r²SCAN single point with band energies (8 atoms, 432 k-points, bands at 121 k-points): 13 s on 4 vCPUs (Intel Xeon).", "Together these used 21 vCPU-minutes."]}}